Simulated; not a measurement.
{"case": "Sn in place of Ge at the interface of NiGe(010) on Ge(001)", "method": "The results below are calculated by density functional theory, and not measured. Each follows the name of its functional. The learned potential PET-MAD relaxed 217 starting structures. From its lowest, r²SCAN in our DFT code (PAW, 500 eV, Gaussian smearing of 0.1 eV) relaxed 18 to 0.02 eV/Å on a shifted 3×3 k-mesh, and gave the listed sites' values on 5×5. The slab has a dipole correction. Its two ends are held, at the distance that PET-MAD's relaxation or else the clean cell gave, unless r²SCAN's stress across it was over 0.3 GPa and so reset that. HSE06, also in our DFT code, ran on the whole cell at r²SCAN's structures. Its value is its difference from r²SCAN on 2×2, added to r²SCAN's. Taking that on 2×2 with another shift instead moves the energies and shifts that are given by up to 0.01 eV. For 5 of HSE06's sites our DFT code warned that a state with a gap or unpaired electrons might lie lower, which wasn't pursued. Band edges are the bulk crystal's in the same functional, placed in the cell by the potential at its atoms. For the lower density, only each region's lowest site, and any undistorted rival of a distorted one, were relaxed again by r²SCAN in a wider cell, with spin where they had it and values on 3×3. The meshes leave a change of under about 0.03 eV between the densities unresolved. A site has spin only where a moment is given. Nothing has spin–orbit coupling.", "check_against_measurements": "This method failed its check against measurements: r²SCAN missed 14 segregation and partition energies at silicides and germanides by 0.46 eV (root mean square), against 0.28 eV for guessing zero, though nearly all of those rest on one study each and about half weren't at equilibrium. Its shifts at the lowest site missed 22 measured changes in the effective barrier, mostly at unknown densities of dopant, by 0.26 eV, against 0.29 eV for guessing no change, and had the right sign for only 11 of the 15 that were 0.1 eV or more. No measurement tested the segregation energy from the semiconductor's interior, which site is lowest, the barriers themselves, or any value in HSE06 or at the lower density.", "numerical_checks": "In 24 cases at contacts, r²SCAN single points in VASP came within 0.08 eV of our DFT code's for one segregation energy each and any shift, and a finer k-mesh moved those by up to 0.04 eV. A longer search found no lower site for that energy but for a form of Se in Si that only a dense sheet can take. A slab thinner by a fifth moved four dopants' energies at one contact by up to 0.07 eV from the semiconductor's interior and 0.13 eV from the metal's.", "limits": "This is one ordered interface at 0 K, with one dopant atom in each cell. It has no steps, dislocations, vacancies, clusters or second phases, which can dominate a real sample, and nothing tests whether so much of the dopant would dissolve.", "interface": "Calculated figures here are r²SCAN's, unless another method is named. NiGe (MnP type, space group Pnma, with a = 5.31, b = 3.45 and c = 5.80 Å before straining) is laid with its (010) face on Ge(001), and its [0 0 1] direction along the semiconductor's [1 0 0]. The semiconductor has r²SCAN's own lattice, and the contact is strained to fit it, by −2.2% along that direction and +6.9% across it. This orientation was picked because it fits a small cell, and needn't be the one in which a real film grows. The Ge ends in a plane of 4 Ge. The next plane has 2 Ge, and the one over it 4 Ni and 4 Ge. At the interface, 2 Ge lie off the contact's own sites, and are counted with it. The bonds from the semiconductor to the contact, up to 1.2 times the sum of the covalent radii, are 6 Ge–Ni of 2.45 to 2.54 Å and 4 Ge–Ge of 2.48 to 2.53 Å. The slab has 30 Å of the semiconductor under 16 Å of the contact. The contact's far face is held on the strained crystal's sites, and is bare. Hydrogen closes every bond of the semiconductor's far face. The learned potential PET-MAD searched over where each crystal ends and how the two lie, with single atoms of Ni and Ge added or removed, and r²SCAN relaxed 10 of its lowest structures. The lowest of those was taken. Short anneals with that potential then found no lower arrangement of the same atoms. The search may have missed a lower structure, and kept only abrupt ones, so any mixing or further reaction of the two crystals is left out. The structure wasn't compared with a measured one.", "definitions": "The segregation energy is that of the cell with Sn on the lowest site found at the interface, less that with it on the lowest found in one side's interior, both in place of Ge. It is negative where the dopant prefers the interface, which reaches from about 3.9 Å under the boundary to 4.3 Å over it. The boundary is the height at which Ge, below, meets NiGe. The energies in sites count from that lowest site at the interface. Every cell is neutral and has one dopant, so in an interior too the dopants form a sheet. Its carriers can pass to the other side, 1 to 2 nm away, so that reference isn't a bulk crystal's at a set Fermi level. The shift is the doped cell's barrier for electrons less the clean cell's, from the electrostatic potential at the deep atoms of each side, so that it includes any band bending in the first 1 to 2 nm. The barrier for holes changes by as much the other way. A barrier lies between the Fermi level and a band edge of bulk Ge, and is negative where the Fermi level is in that band. Sn was also tried in place of Ni or as an interstitial, with DFT only where the potential put that near the lowest. Sites that replace different atoms are compared at the chemical potentials that the crystals Ge and NiGe set.", "warnings": ["HSE06 had a coarse k-mesh here, on which other contacts' shifts were up to about 0.1 eV off.", "Some of these results are doubtful; see the notes after them."], "dopant_density_in_1e14_per_cm2": 1.55, "segregation_energy_eV": {"from the interior of Ge": {"r2SCAN": -0.35, "HSE06": -0.36}, "from the interior of NiGe": {"r2SCAN": -0.38, "HSE06": -0.36}}, "electron_barrier_shift_eV": {"r2SCAN": -0.02, "HSE06": -0.02}, "lowest_site_at_the_interface": {"relaxed_in": "r2SCAN", "place": "the first atomic layer of Ge", "sort": "in place of Ge", "height_over_the_boundary_A": -0.3, "neighbours": "1 Ni at 2.57 Å and 3 Ge at 2.64 to 2.69 Å", "replaces_atom": 78}, "partition_energy_eV": {"inside NiGe less inside Ge": {"r2SCAN": 0.03, "HSE06": 0.01}}, "barriers_eV": {"r2SCAN": {"clean": {"for electrons": 0.35, "for holes": 0.01}, "doped": {"for electrons": 0.33, "for holes": 0.03}}, "HSE06": {"clean": {"for electrons": 0.64, "for holes": 0.11}, "doped": {"for electrons": 0.62, "for holes": 0.13}}}, "at_a_lower_density_in_r2SCAN": {"dopant_density_in_1e14_per_cm2": 0.78, "segregation_energy_eV": {"from the interior of Ge": -0.33, "from the interior of NiGe": -0.41}, "electron_barrier_shift_eV": -0.01, "neighbours_at_the_interface": "1 Ni at 2.58 Å and 3 Ge at 2.65 to 2.70 Å"}, "sites": [{"relaxed_in": "r2SCAN", "place": "the interior of Ge", "sort": "in place of Ge", "height_over_the_boundary_A": -16.0, "neighbours": "4 Ge at 2.58 to 2.59 Å", "replaces_atom": 40, "counts_as_the_interface": false, "energy_eV": {"r2SCAN": 0.35, "HSE06": 0.36}}, {"relaxed_in": "r2SCAN", "place": "the seventh atomic layer of Ge", "sort": "in place of Ge", "height_over_the_boundary_A": -8.9, "neighbours": "4 Ge at 2.58 to 2.59 Å", "replaces_atom": 54, "counts_as_the_interface": false, "energy_eV": {"r2SCAN": 0.34}}, {"relaxed_in": "r2SCAN", "place": "the third atomic layer of Ge", "sort": "in place of Ge", "height_over_the_boundary_A": -3.2, "neighbours": "4 Ge at 2.58 to 2.62 Å", "replaces_atom": 82, "counts_as_the_interface": true, "energy_eV": {"r2SCAN": 0.28, "HSE06": 0.28}, "electron_barrier_shift_eV": {"r2SCAN": -0.02, "HSE06": -0.02}}, {"relaxed_in": "r2SCAN", "place": "the second atomic layer of Ge", "sort": "in place of Ge", "height_over_the_boundary_A": -1.8, "neighbours": "4 Ge at 2.60 to 2.68 Å", "replaces_atom": 77, "counts_as_the_interface": true, "energy_eV": {"r2SCAN": 0.17}, "electron_barrier_shift_eV": {"r2SCAN": -0.01}}, {"relaxed_in": "r2SCAN", "place": "the first atomic layer of Ge", "sort": "in place of Ge", "height_over_the_boundary_A": -0.4, "neighbours": "2 Ni at 2.58 to 2.73 Å and 3 Ge at 2.63 to 2.66 Å", "replaces_atom": 84, "counts_as_the_interface": true, "energy_eV": {"r2SCAN": 0.1, "HSE06": 0.09}, "electron_barrier_shift_eV": {"r2SCAN": -0.01, "HSE06": 0.0}}, {"relaxed_in": "r2SCAN", "place": "the first atomic layer of Ge", "sort": "in place of Ge", "height_over_the_boundary_A": -0.3, "neighbours": "1 Ni at 2.57 Å and 3 Ge at 2.64 to 2.69 Å", "replaces_atom": 78, "counts_as_the_interface": true, "energy_eV": {"r2SCAN": 0.0, "HSE06": 0.0}, "electron_barrier_shift_eV": {"r2SCAN": -0.02, "HSE06": -0.02}}, {"relaxed_in": "r2SCAN", "place": "the third atomic layer of NiGe", "sort": "in place of Ge", "height_over_the_boundary_A": 3.2, "neighbours": "6 Ni at 2.50 to 2.67 Å and 1 Ge at 2.89 Å", "replaces_atom": 93, "counts_as_the_interface": true, "energy_eV": {"r2SCAN": 0.23}, "electron_barrier_shift_eV": {"r2SCAN": 0.01}}, {"relaxed_in": "r2SCAN", "place": "the interior of NiGe", "sort": "in place of Ge", "height_over_the_boundary_A": 8.4, "neighbours": "6 Ni at 2.50 to 2.60 Å and 1 Ge at 2.94 Å", "replaces_atom": 134, "counts_as_the_interface": false, "energy_eV": {"r2SCAN": 0.38, "HSE06": 0.36}}], "change_in_an_electrons_potential_energy": {"about": "In r²SCAN, with the dopant on that lowest site: the median over the other atoms in slices of 4 Å, against the deep atoms of Ge.", "height_over_the_boundary_A": [-29, -26, -22, -17, -14, -10, -6, -2, 2, 6, 10, 14, 17], "eV": [0.0, 0.0, 0.0, 0.0, 0.0, 0.0, -0.01, -0.01, 0.01, 0.02, 0.02, 0.02, 0.02]}, "structures": {"about": "Cartesian positions in Å, both relaxed in r²SCAN. The doped one has the lowest site at the interface, and began from PET-MAD's relaxed structure. Atoms count from 1.", "cell": [[8.0261, 0.0, 0.0], [0.0, 8.0261, 0.0], [0.0, 0.0, 61.1142]], "boundary_z": 37.95, "held_atoms": [1, 2, 8, 9, 15, 16, 22, 23, 29, 30, 31, 32, 33, 34, 35, 36, 144, 145, 148, 149, 151, 152, 153, 154, 168, 169, 172, 173, 175, 176, 177, 178], "clean": ["Ge 3.985 5.715 7.808", "Ge 5.991 2.055 9.137", "Ge 5.990 4.057 10.553", "Ge 7.996 8.018 11.969", "Ge 7.996 1.998 13.388", "Ge 1.976 6.015 14.808", "Ge 1.975 8.021 16.228", "Ge 3.984 1.701 7.810", "Ge 5.990 6.068 9.138", "Ge 5.990 0.044 10.553", "Ge 7.996 4.005 11.969", "Ge 7.996 6.011 13.388", "Ge 1.976 2.002 14.808", "Ge 1.975 4.008 16.229", "Ge 7.997 5.714 7.810", "Ge 1.977 2.055 9.137", "Ge 1.977 4.057 10.553", "Ge 3.983 8.018 11.969", "Ge 3.983 1.998 13.388", "Ge 5.989 6.015 14.808", "Ge 5.988 8.021 16.229", "Ge 7.997 1.702 7.808", "Ge 1.979 6.068 9.137", "Ge 1.977 0.044 10.552", "Ge 3.983 4.005 11.969", "Ge 3.983 6.011 13.388", "Ge 5.989 2.002 14.808", "Ge 5.988 4.008 16.228", "H 3.984 4.208 7.546", "H 3.985 6.365 6.424", "H 3.985 2.345 6.423", "H 3.983 0.193 7.555", "H 7.997 6.357 6.423", "H 7.998 4.206 7.557", "H 7.997 2.353 6.425", "H 7.997 0.195 7.545", "Ge 3.982 4.007 17.649", "Ge 3.981 6.013 19.071", "Ge 5.987 1.998 20.492", "Ge 5.987 4.005 21.912", "Ge 7.994 8.017 23.334", "Ge 7.992 1.996 24.757", "Ge 1.972 6.005 26.178", "Ge 1.973 8.015 27.591", "Ge 3.988 4.002 29.017", "Ge 3.981 8.020 17.650", "Ge 3.981 2.000 19.071", "Ge 5.987 6.012 20.492", "Ge 5.986 8.018 21.915", "Ge 7.991 4.004 23.335", "Ge 7.992 6.010 24.756", "Ge 1.973 2.000 26.177", "Ge 1.970 4.002 27.607", "Ge 3.969 8.012 29.023", "Ge 7.994 4.007 17.650", "Ge 7.994 6.013 19.071", "Ge 1.974 1.999 20.492", "Ge 1.973 4.005 21.915", "Ge 3.978 8.017 23.335", "Ge 3.979 1.997 24.756", "Ge 5.986 6.013 26.178", "Ge 5.983 8.015 27.607", "Ge 7.982 3.999 29.023", "Ge 7.995 8.020 17.649", "Ge 7.994 2.000 19.071", "Ge 1.974 6.011 20.492", "Ge 1.974 8.018 21.912", "Ge 3.981 4.004 23.334", "Ge 3.979 6.009 24.757", "Ge 5.985 1.992 26.178", "Ge 5.986 4.002 27.591", "Ge 8.001 8.015 29.017", "Ge 3.977 6.003 30.444", "Ge 5.981 1.965 31.864", "Ge 5.987 4.000 33.226", "Ge 0.027 -0.008 34.689", "Ge 7.961 1.966 36.166", "Ge 1.948 5.581 37.628", "Ge 3.978 1.997 30.438", "Ge 5.988 6.033 31.862", "Ge 5.971 8.010 33.342", "Ge 7.919 3.984 34.728", "Ge 8.013 6.022 36.116", "Ge 2.004 2.338 37.580", "Ni 1.621 3.924 39.402", "Ni 3.011 1.467 39.757", "Ge 3.442 7.171 39.843", "Ge 3.871 3.699 39.835", "Ni 1.663 7.897 41.412", "Ni 1.603 3.942 43.043", "Ni 3.154 1.412 42.972", "Ni 3.164 5.394 41.358", "Ge 0.844 5.525 41.235", "Ge 3.316 7.098 43.036", "Ge 3.941 3.741 43.020", "Ge 1.482 2.252 41.350", "Ni 1.658 7.904 44.644", "Ni 3.160 5.394 44.689", "Ge 0.808 5.582 44.674", "Ge 1.494 2.205 44.670", "Ge 5.664 3.999 38.279", "Ge 7.990 1.990 30.444", "Ge 1.968 5.978 31.864", "Ge 1.974 8.013 33.226", "Ge 4.040 4.005 34.689", "Ge 3.948 5.979 36.166", "Ge 5.961 1.568 37.628", "Ge 7.991 6.010 30.438", "Ge 1.975 2.020 31.862", "Ge 1.958 3.997 33.342", "Ge 3.906 7.997 34.728", "Ge 4.000 2.009 36.116", "Ge 6.017 6.352 37.580", "Ni 5.634 7.937 39.402", "Ni 7.024 5.480 39.757", "Ge 7.455 3.158 39.843", "Ge 7.885 7.712 39.835", "Ni 5.676 3.884 41.412", "Ni 5.616 7.955 43.043", "Ni 7.167 5.425 42.972", "Ni 7.177 1.381 41.358", "Ge 4.857 1.512 41.235", "Ge 7.329 3.085 43.036", "Ge 7.954 7.754 43.020", "Ge 5.495 6.265 41.350", "Ni 5.671 3.891 44.644", "Ni 7.173 1.381 44.689", "Ge 4.821 1.569 44.674", "Ge 5.507 6.218 44.670", "Ge 1.651 8.012 38.279", "Ni 5.644 7.931 46.319", "Ni 7.140 5.427 46.346", "Ge 7.312 3.100 46.333", "Ge 7.992 7.752 46.331", "Ni 5.672 3.890 48.016", "Ni 5.629 7.937 49.647", "Ni 7.141 5.429 49.650", "Ni 7.174 1.380 47.969", "Ge 4.839 1.558 47.992", "Ge 7.332 3.082 49.636", "Ge 7.960 7.753 49.637", "Ge 5.490 6.231 47.989", "Ni 5.668 3.887 51.264", "Ni 5.629 7.942 52.956", "Ni 7.132 5.433 52.956", "Ni 7.174 1.377 51.282", "Ge 4.840 1.564 51.323", "Ge 7.310 3.095 52.956", "Ge 7.966 7.765 52.956", "Ge 5.484 6.222 51.320", "Ni 5.661 3.897 54.614", "Ni 7.165 1.387 54.614", "Ge 4.827 1.565 54.614", "Ge 5.484 6.234 54.614", "Ni 1.631 3.918 46.319", "Ni 3.127 1.414 46.346", "Ge 3.299 7.114 46.333", "Ge 3.979 3.739 46.331", "Ni 1.659 7.903 48.016", "Ni 1.616 3.924 49.647", "Ni 3.128 1.416 49.650", "Ni 3.161 5.393 47.969", "Ge 0.826 5.571 47.992", "Ge 3.319 7.095 49.636", "Ge 3.947 3.740 49.637", "Ge 1.477 2.218 47.989", "Ni 1.655 7.900 51.264", "Ni 1.616 3.929 52.956", "Ni 3.119 1.419 52.956", "Ni 3.161 5.390 51.282", "Ge 0.827 5.577 51.323", "Ge 3.296 7.108 52.956", "Ge 3.953 3.752 52.956", "Ge 1.471 2.209 51.320", "Ni 1.648 7.910 54.614", "Ni 3.151 5.400 54.614", "Ge 0.814 5.578 54.614", "Ge 1.470 2.221 54.614"], "doped": ["Ge 3.985 5.715 7.708", "Ge 5.991 2.055 9.037", "Ge 5.990 4.057 10.452", "Ge 7.997 8.020 11.868", "Ge 7.996 2.001 13.287", "Ge 1.976 6.019 14.707", "Ge 1.976 8.026 16.127", "Ge 3.984 1.701 7.709", "Ge 5.990 6.068 9.037", "Ge 5.990 0.044 10.452", "Ge 7.997 4.007 11.868", "Ge 7.996 6.014 13.287", "Ge 1.976 2.006 14.707", "Ge 1.976 4.013 16.127", "Ge 7.998 5.714 7.710", "Ge 1.977 2.055 9.037", "Ge 1.977 4.057 10.452", "Ge 3.984 8.020 11.868", "Ge 3.983 2.001 13.287", "Ge 5.989 6.019 14.707", "Ge 5.989 8.026 16.128", "Ge 7.997 1.702 7.708", "Ge 1.979 6.068 9.037", "Ge 1.977 0.044 10.452", "Ge 3.984 4.007 11.868", "Ge 3.983 6.014 13.287", "Ge 5.990 2.006 14.707", "Ge 5.989 4.013 16.127", "H 3.984 4.208 7.446", "H 3.985 6.365 6.324", "H 3.985 2.345 6.323", "H 3.983 0.193 7.455", "H 7.997 6.357 6.323", "H 7.998 4.206 7.457", "H 7.997 2.353 6.324", "H 7.998 0.195 7.444", "Ge 3.983 4.013 17.548", "Ge 3.982 6.019 18.969", "Ge 5.989 2.006 20.389", "Ge 5.989 4.012 21.809", "Ge 7.996 8.028 23.233", "Ge 7.994 2.007 24.656", "Ge 1.975 6.016 26.069", "Ge 1.977 8.023 27.483", "Ge 3.988 4.020 28.917", "Ge 3.982 8.026 17.548", "Ge 3.982 2.006 18.969", "Ge 5.989 6.021 20.390", "Ge 5.989 8.027 21.812", "Ge 7.993 4.013 23.233", "Ge 7.993 6.021 24.652", "Ge 1.976 2.012 26.077", "Ge 1.974 4.019 27.502", "Ge 3.968 8.024 28.920", "Ge 7.996 4.013 17.548", "Ge 7.996 6.019 18.969", "Ge 1.976 2.007 20.390", "Ge 1.975 4.013 21.814", "Ge 3.982 8.028 23.233", "Ge 3.983 2.008 24.655", "Ge 5.989 6.025 26.077", "Ge 5.987 8.027 27.509", "Ge 7.989 4.018 28.922", "Ge 7.996 8.025 17.548", "Ge 7.996 2.006 18.969", "Ge 1.976 6.019 20.391", "Ge 1.976 8.027 21.811", "Ge 3.985 4.013 23.232", "Ge 3.984 6.020 24.653", "Ge 5.988 2.005 26.079", "Ge 5.989 4.016 27.493", "Ge 8.009 8.026 28.914", "Ge 3.979 6.021 30.350", "Ge 5.987 1.975 31.729", "Ge 5.992 3.992 33.099", "Ge 0.020 0.035 34.596", "Ge 7.963 1.995 36.100", "Sn 1.963 5.512 37.562", "Ge 3.972 2.011 30.330", "Ge 5.991 6.050 31.768", "Ge 5.978 8.047 33.230", "Ge 7.902 3.994 34.624", "Ge 7.928 6.049 35.983", "Ge 2.008 2.361 37.530", "Ni 1.620 3.820 39.470", "Ni 3.023 1.479 39.741", "Ge 3.440 7.173 39.800", "Ge 3.891 3.699 39.817", "Ni 1.666 7.887 41.378", "Ni 1.603 3.936 43.040", "Ni 3.152 1.409 42.962", "Ni 3.164 5.397 41.340", "Ge 0.841 5.509 41.218", "Ge 3.313 7.097 43.020", "Ge 3.942 3.741 43.006", "Ge 1.478 2.230 41.357", "Ni 1.658 7.899 44.639", "Ni 3.160 5.393 44.674", "Ge 0.807 5.580 44.665", "Ge 1.494 2.199 44.664", "Ge 5.669 4.012 38.238", "Ge 8.005 2.004 30.334", "Ge 1.972 5.995 31.775", "Ge 1.978 8.032 33.141", "Ge 4.067 4.006 34.584", "Ge 4.057 6.003 36.023", "Ge 5.966 1.585 37.574", "Ge 7.996 6.026 30.344", "Ge 1.979 2.038 31.772", "Ge 1.963 4.016 33.259", "Ge 3.925 8.036 34.629", "Ge 4.010 2.032 36.054", "Ge 6.024 6.369 37.534", "Ni 5.626 7.954 39.352", "Ni 7.029 5.480 39.723", "Ge 7.431 3.142 39.834", "Ge 7.869 7.713 39.827", "Ni 5.677 3.896 41.399", "Ni 5.615 7.950 43.026", "Ni 7.168 5.425 42.960", "Ni 7.165 1.371 41.358", "Ge 4.853 1.510 41.228", "Ge 7.328 3.084 43.025", "Ge 7.958 7.747 43.006", "Ge 5.497 6.273 41.323", "Ni 5.670 3.889 44.633", "Ni 7.174 1.377 44.675", "Ge 4.822 1.563 44.664", "Ge 5.507 6.218 44.658", "Ge 1.636 8.081 38.293", "Ni 5.644 7.929 46.313", "Ni 7.139 5.424 46.337", "Ge 7.310 3.095 46.325", "Ge 7.990 7.751 46.326", "Ni 5.671 3.888 48.007", "Ni 5.629 7.935 49.644", "Ni 7.141 5.428 49.644", "Ni 7.175 1.378 47.968", "Ge 4.840 1.556 47.987", "Ge 7.330 3.083 49.633", "Ge 7.961 7.751 49.634", "Ge 5.491 6.229 47.983", "Ni 5.668 3.886 51.263", "Ni 5.629 7.942 52.956", "Ni 7.132 5.433 52.956", "Ni 7.174 1.376 51.278", "Ge 4.839 1.563 51.319", "Ge 7.310 3.095 52.956", "Ge 7.966 7.765 52.956", "Ge 5.485 6.222 51.319", "Ni 5.661 3.897 54.614", "Ni 7.165 1.387 54.614", "Ge 4.827 1.565 54.614", "Ge 5.484 6.234 54.614", "Ni 1.632 3.916 46.307", "Ni 3.128 1.411 46.341", "Ge 3.300 7.109 46.324", "Ge 3.979 3.738 46.321", "Ni 1.658 7.901 48.009", "Ni 1.616 3.923 49.642", "Ni 3.128 1.415 49.645", "Ni 3.162 5.391 47.963", "Ge 0.826 5.568 47.984", "Ge 3.318 7.093 49.632", "Ge 3.948 3.740 49.634", "Ge 1.478 2.217 47.982", "Ni 1.655 7.899 51.262", "Ni 1.616 3.929 52.956", "Ni 3.119 1.420 52.956", "Ni 3.160 5.390 51.280", "Ge 0.826 5.575 51.320", "Ge 3.297 7.108 52.956", "Ge 3.953 3.752 52.956", "Ge 1.472 2.210 51.317", "Ni 1.648 7.910 54.614", "Ni 3.152 5.400 54.614", "Ge 0.814 5.578 54.614", "Ge 1.471 2.221 54.614"]}, "notes_on_the_results": {"warnings": ["In r²SCAN the Fermi level of the clean and doped cells lies at or past a band edge of Ge. Carriers then limit the shift, which depends on the method's gap and the slab's thickness."]}, "run_times": ["r²SCAN relaxation in our DFT code, 20 runs (178 atoms): 524 to 1,043 s each on 16 vCPUs (AMD EPYC, Intel Xeon).", "search of the dopant's sites with the learned potential PET-MAD (178 atoms): 732 s on 16 vCPUs (AMD EPYC).", "r²SCAN single point in our DFT code, 14 runs (2 to 178 atoms): 5 to 242 s each on 16 vCPUs (AMD EPYC).", "r²SCAN single point in our DFT code, 12 runs (178 atoms): 198 to 550 s each on 32 vCPUs (AMD EPYC).", "HSE06 single point in our DFT code, 12 runs (178 atoms): 379 to 888 s each on 32 vCPUs (AMD EPYC).", "r²SCAN relaxation in our DFT code, 5 runs (356 atoms): 485 to 1,286 s each on 32 vCPUs (AMD EPYC).", "r²SCAN single point in our DFT code, 4 runs (356 atoms): 541 to 1,738 s each on 60 vCPUs (Intel Xeon).", "r²SCAN band edges of a bulk crystal in our DFT code, 2 runs (2 atoms): 6 to 7 s each on 16 vCPUs (AMD EPYC).", "HSE06 band edges of a bulk crystal in our DFT code (2 atoms): 9 s on 16 vCPUs (AMD EPYC)."]}